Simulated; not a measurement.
{"material": "amorphous SiO₂/largely crystalline HfO₂ with an oxide layer of B, at 10.9×10¹⁴ cations/cm²", "family": "thinner and thicker dipole layers between amorphous silica and largely crystalline hafnia", "design": {"dopant": "B", "codopant": null, "share": 50, "cations": 12}, "added_cations_1e14_per_cm2": {"B": 10.88}, "method": "Learned potentials made this structure. NEP89 quenched the two films, and PET-MAD relaxed them, and then, with every mass set to 25 u, melted the middle of the stack at 5000 K, held it at 3200 K for 4.5 ps, cooled it to 1400 K in 9 ps and then to 100 K, and relaxed it. r²SCAN at 500 eV (PAW, Γ point, dipole correction) then relaxed it for up to 12 steps, towards 0.12 eV/Å. Atoms tagged 0 stayed where the potentials put them, and those tagged 2 moved as one body. The undoped stacks' and crystalline oxides' values were calculated beforehand in the DFT code, with the same PAW files. A threshold shift is the vacuum step of a blank, which is the same stack with a layer of HfO₂, less this stack's. The blank's layer has as many cations as this one. What HSE06 adds to the blank is taken from a blank with eight. No cell was tested for whether bonds still join the silica to the hafnia.", "check_against_measurements": "At this dose the method failed its check. With La, Al and Y, mean shifts from the blank were 0.37 V off, where predicting no shift gives 0.29, though the three came out in the measured order. From the stack with no layer, which wasn't the check's zero, they were 0.20 V off. The measured values were interpolated or scaled from other doses, and the other elements and quantities are unchecked at this one. No measured shift was compared for B.", "limits": "There is no silicon channel, gate metal or fixed charge, and the layer was put at the interface by hand. The potentials have no explicit long-range electrostatics. PET-MAD's energies favour large dipoles more than r²SCAN's do, so it probably exaggerates differences between layers. The slab's free faces can set its gap. The melt's height is fixed by an assumed volume for each oxide, which the added thickness mostly repeats.", "note": "This is one small glass. Its step scatters from glass to glass by 0.6 to 1.2 V, depending on the layer, so only the mean of many is a prediction. A state's shares are as the DFT code divides it among the atoms, and another division would give other shares.", "zero_of_the_shifts": "The blank only adds HfO₂ to HfO₂, which should shift nothing, yet its vacuum step lies 0.41 ± 0.05 V from that of the stack with no layer, for an unknown cause. So the zero of these shifts is unsure by about that much, and those from the blank were mostly more negative than the measured ones. This layer's mean shift is negative from the blank and positive from the stack with no layer, so the calculation doesn't show which way it moves a threshold.", "threshold_shift_of_all_cells_V": {"mean": -0.184, "standard_error": 0.105, "cells": 127, "mean_from_the_stack_with_no_layer": 0.22}, "r2SCAN": {"vacuum_step_hafnia_less_silica_eV": -1.867, "slab_gap_eV": 3.959, "highest_filled_state_shares": {"O": 0.96, "Si": 0.0, "Hf": 0.04, "B": 0.0}, "lowest_empty_state_shares": {"O": 0.41, "Si": 0.0, "Hf": 0.59, "B": 0.0}, "threshold_shift_V": 0.429, "largest_force_left_eV_per_angstrom": 0.241, "dopants": {"B": {"effective_coordination_number": 3.09, "oxygen_bond_angstrom": 1.387, "share_of_its_oxygens_on_Si": 0.13, "share_of_its_oxygens_on_Hf": 0.77}}, "Si_O_Si_bridges": 46, "oxygens_on_one_Si": 4, "O_O_bonds": 0}, "structure_from_the_learned_potentials": {"cell_angstrom": [10.5, 10.5, 30.0], "elements": "O O O O Si O Si O O O O O Si O O Si Si Si O Si Si O O O Si O Si O O Si O O O Si O O O O O Si Si O O Si O O O O O Si Si O O O O O O Si Si O Si O O O Si Si O O Si O O Si O Hf Hf O O O O O O O O O O O O Hf O O Hf Hf O O O Hf Hf O O Hf O Hf Hf O Hf Hf Hf Hf O O Hf O Hf O O O O O O O O O O Hf O O O O Hf Hf Hf Hf O O O O Hf O Hf O O Hf O O O O B B O O O O B O B B O O O O O O O B B B O O B O B B B O", "tags": "010011110010000101000110111100010010000011101100100010111111000110101101212112222211122112221222111211121121112222121111211121222112122222212111111111111111111111111111111111", "positions_angstrom": [[7.958, 3.794, 7.814], [6.135, 8.388, 10.172], [5.118, 6.359, 5.513], [9.864, 5.05, 6.263], [2.866, 9.799, 9.676], [0.92, 2.965, 10.046], [3.379, 4.825, 10.878], [6.092, 9.919, 12.224], [9.252, 0.925, 7.965], [0.346, 1.408, 5.832], [4.73, 4.326, 11.611], [6.62, 9.999, 7.827], [1.799, 3.466, 8.776], [5.679, 4.941, 7.602], [5.818, 0.955, 5.654], [0.507, 8.111, 12.155], [1.825, 1.175, 6.509], [6.027, 8.368, 11.81], [1.164, 7.209, 6.72], [4.845, 2.131, 6.205], [5.746, 4.946, 5.97], [6.434, 3.598, 9.845], [5.904, 1.84, 11.709], [1.703, 10.051, 6.515], [1.518, 1.85, 11.075], [4.702, 7.656, 12.398], [8.521, 6.678, 12.323], [7.253, 3.94, 12.191], [5.318, 7.782, 7.843], [0.31, 5.913, 7.294], [3.46, 8.271, 6.168], [2.235, 4.726, 12.049], [8.858, 8.914, 8.994], [5.643, 9.071, 8.776], [3.022, 9.018, 11.042], [2.117, 8.838, 8.594], [7.311, 4.863, 5.505], [4.976, 3.59, 5.453], [1.847, 2.175, 7.797], [2.095, 8.552, 6.995], [9.507, 7.516, 9.614], [0.184, 9.64, 12.586], [7.421, 0.468, 10.043], [9.296, 1.217, 6.335], [9.878, 7.286, 12.91], [3.185, 3.967, 9.502], [4.357, 10.012, 9.094], [9.771, 6.56, 8.32], [8.628, 6.61, 10.673], [6.4, 3.652, 8.286], [5.002, 7.804, 6.243], [8.697, 2.614, 5.759], [0.309, 7.922, 10.53], [8.28, 0.032, 5.786], [9.928, 0.254, 10.352], [3.982, 8.602, 15.292], [3.35, 6.413, 10.584], [8.788, 0.021, 9.238], [6.956, 0.623, 11.609], [1.935, 7.522, 12.659], [6.719, 10.214, 6.19], [3.318, 1.574, 5.932], [5.481, 2.404, 7.715], [0.345, 1.641, 12.187], [9.877, 0.387, 11.964], [8.514, 4.124, 6.317], [2.172, 0.684, 10.15], [6.064, 8.851, 5.565], [6.017, 3.406, 11.365], [7.234, 7.614, 12.541], [1.253, 4.799, 8.027], [3.249, 7.588, 11.711], [6.282, 2.462, 22.723], [8.543, 10.104, 20.44], [7.747, 2.46, 24.116], [4.744, 7.679, 20.934], [6.626, 9.732, 16.23], [1.029, 5.962, 22.726], [1.029, 9.467, 22.723], [1.032, 2.465, 22.733], [9.005, 9.475, 22.525], [3.793, 7.716, 24.482], [7.086, 10.18, 18.943], [9.842, 3.642, 20.795], [8.293, 5.308, 16.65], [6.599, 4.208, 24.545], [3.756, 9.476, 22.527], [3.568, 9.666, 16.914], [5.366, 0.181, 20.616], [3.791, 4.214, 24.493], [5.169, 7.71, 23.016], [7.752, 5.959, 24.115], [7.621, 3.542, 14.506], [1.354, 7.715, 24.535], [9.007, 2.463, 22.534], [5.163, 0.712, 23.015], [0.973, 0.567, 19.285], [2.639, 2.44, 12.116], [4.278, 2.894, 18.772], [10.413, 0.715, 23.018], [4.634, 4.238, 20.894], [3.513, 9.324, 20.382], [8.41, 9.523, 17.185], [6.604, 7.71, 24.541], [3.24, 6.188, 20.513], [4.526, 2.905, 16.762], [7.752, 9.464, 24.112], [3.136, 2.736, 20.473], [9.668, 9.927, 18.811], [10.377, 0.504, 20.971], [2.501, 5.962, 24.112], [6.279, 9.462, 22.726], [2.5, 2.464, 24.12], [9.039, 4.214, 24.489], [2.022, 4.436, 20.773], [1.348, 0.712, 24.544], [2.181, 7.825, 20.592], [8.442, 5.45, 13.372], [2.632, 0.718, 20.627], [7.414, 1.412, 16.488], [9.038, 0.712, 24.49], [3.626, 4.89, 16.815], [7.193, 4.492, 20.576], [8.266, 6.193, 20.422], [6.596, 0.712, 24.541], [9.947, 5.984, 19.53], [3.79, 0.715, 24.489], [1.351, 4.216, 24.547], [10.416, 7.715, 23.013], [5.824, 4.488, 19.205], [8.228, 3.366, 16.328], [10.415, 4.212, 23.021], [2.288, 9.717, 18.564], [9.006, 5.965, 22.529], [9.044, 7.716, 24.482], [3.759, 5.96, 22.529], [2.5, 9.467, 24.11], [3.756, 2.467, 22.534], [5.164, 4.209, 23.02], [8.134, 8.129, 20.588], [6.28, 5.958, 22.73], [0.618, 4.445, 19.195], [7.176, 6.056, 18.596], [1.516, 2.505, 19.206], [1.924, 10.367, 16.011], [10.024, 9.854, 16.03], [0.621, 0.063, 16.332], [0.376, 2.537, 16.837], [0.382, 1.161, 17.262], [10.233, 2.714, 15.42], [4.793, 9.568, 18.656], [1.72, 2.963, 16.297], [1.044, 3.113, 15.093], [4.379, 3.83, 14.961], [3.317, 5.959, 17.786], [6.364, 0.539, 16.34], [8.222, 1.747, 20.388], [8.316, 7.615, 17.224], [6.284, 3.623, 17.316], [4.944, 0.902, 16.447], [8.362, 0.683, 12.459], [4.399, 5.946, 18.807], [1.53, 3.595, 13.957], [5.796, 10.19, 19.404], [7.749, 4.293, 13.393], [3.764, 7.346, 15.679], [2.104, 5.696, 18.507], [10.089, 3.406, 17.659], [8.948, 2.626, 21.06], [3.352, 7.254, 17.025], [7.932, 6.33, 17.45], [3.965, 5.013, 15.453], [2.157, 3.57, 12.753], [3.944, 6.239, 14.881]]}, "structure_after_r2SCAN": {"cell_angstrom": [10.5, 10.5, 30.0], "elements": "O O O O Si O Si O O O O O Si O O Si Si Si O Si Si O O O Si O Si O O Si O O O Si O O O O O Si Si O O Si O O O O O Si Si O O O O O O Si Si O Si O O O Si Si O O Si O O Si O Hf Hf O O O O O O O O O O O O Hf O O Hf Hf O O O Hf Hf O O Hf O Hf Hf O Hf Hf Hf Hf O O Hf O Hf O O O O O O O O O O Hf O O O O Hf Hf Hf Hf O O O O Hf O Hf O O Hf O O O O B B O O O O B O B B O O O O O O O B B B O O B O B B B O", "tags": "010011110010000101000110111100010010000011101100100010111111000110101101212112222211122112221222111211121121112222121111211121222112122222212111111111111111111111111111111111", "positions_angstrom": [[7.958, 3.794, 7.814], [6.106, 8.378, 10.182], [5.118, 6.359, 5.513], [9.864, 5.05, 6.263], [2.863, 9.797, 9.671], [0.939, 2.984, 10.049], [3.421, 4.813, 10.832], [6.256, 9.812, 12.281], [9.252, 0.925, 7.965], [0.346, 1.408, 5.832], [4.764, 4.292, 11.555], [6.62, 9.999, 7.827], [1.799, 3.466, 8.776], [5.679, 4.941, 7.602], [5.818, 0.955, 5.654], [0.485, 8.172, 12.143], [1.825, 1.175, 6.509], [6.013, 8.281, 11.825], [1.164, 7.209, 6.72], [4.845, 2.131, 6.205], [5.746, 4.946, 5.97], [6.502, 3.548, 9.859], [6.028, 1.815, 11.777], [1.703, 10.051, 6.515], [1.57, 1.862, 11.046], [4.622, 7.7, 12.402], [8.539, 6.658, 12.26], [7.185, 4.015, 12.339], [5.318, 7.782, 7.843], [0.31, 5.913, 7.294], [3.46, 8.271, 6.168], [2.294, 4.644, 12.012], [8.858, 8.914, 8.994], [5.643, 9.071, 8.776], [2.957, 9.009, 11.038], [2.117, 8.838, 8.594], [7.311, 4.863, 5.505], [4.976, 3.59, 5.453], [1.847, 2.175, 7.797], [2.095, 8.552, 6.995], [9.523, 7.529, 9.596], [0.404, 9.741, 12.539], [7.458, 0.435, 10.074], [9.296, 1.217, 6.335], [9.671, 7.625, 12.875], [3.208, 3.963, 9.456], [4.357, 10.012, 9.094], [9.771, 6.56, 8.32], [8.646, 6.619, 10.627], [6.4, 3.652, 8.286], [5.002, 7.804, 6.243], [8.697, 2.614, 5.759], [0.31, 7.937, 10.523], [8.28, 0.032, 5.786], [9.972, 0.264, 10.351], [4.806, 8.169, 15.232], [3.348, 6.405, 10.566], [8.819, 0.021, 9.25], [7.046, 0.569, 11.654], [1.859, 7.445, 12.622], [6.719, 10.214, 6.19], [3.318, 1.574, 5.932], [5.481, 2.404, 7.715], [0.393, 1.725, 12.167], [9.978, 0.429, 11.963], [8.514, 4.124, 6.317], [2.169, 0.688, 10.103], [6.064, 8.851, 5.565], [6.082, 3.389, 11.397], [7.088, 7.296, 12.506], [1.253, 4.799, 8.027], [3.191, 7.572, 11.696], [7.015, 2.087, 22.642], [9.289, 9.711, 20.349], [8.48, 2.084, 24.035], [5.491, 7.294, 20.852], [7.442, 9.345, 16.113], [1.762, 5.587, 22.645], [1.762, 9.091, 22.642], [1.765, 2.09, 22.652], [9.738, 9.1, 22.444], [4.526, 7.341, 24.401], [7.841, 9.792, 18.838], [10.573, 3.268, 20.717], [9.047, 4.916, 16.534], [7.332, 3.832, 24.464], [4.489, 9.101, 22.446], [4.305, 9.226, 16.828], [6.134, -0.207, 20.517], [4.524, 3.839, 24.412], [5.902, 7.335, 22.936], [8.485, 5.584, 24.034], [8.344, 3.346, 14.325], [2.087, 7.34, 24.454], [9.74, 2.088, 22.453], [5.896, 0.337, 22.934], [1.715, 0.158, 19.204], [2.768, 2.361, 12.034], [5.028, 2.488, 18.692], [11.146, 0.34, 22.937], [5.361, 3.856, 20.818], [4.262, 8.932, 20.296], [9.181, 9.078, 17.098], [7.338, 7.335, 24.46], [3.982, 5.786, 20.427], [5.381, 2.468, 16.7], [8.485, 9.089, 24.031], [3.874, 2.346, 20.385], [10.416, 9.529, 18.727], [11.113, 0.116, 20.888], [3.234, 5.587, 24.031], [7.012, 9.086, 22.646], [3.233, 2.088, 24.039], [9.772, 3.839, 24.408], [2.749, 4.042, 20.69], [2.08, 0.337, 24.463], [2.933, 7.432, 20.51], [8.869, 5.33, 13.123], [3.374, 0.323, 20.557], [8.029, 1.12, 16.215], [9.772, 0.336, 24.409], [4.422, 4.443, 16.749], [7.931, 4.124, 20.535], [9.048, 5.794, 20.334], [7.329, 0.337, 24.46], [10.722, 5.585, 19.438], [4.522, 0.34, 24.408], [2.084, 3.841, 24.466], [11.15, 7.34, 22.932], [6.587, 4.094, 19.14], [8.956, 3.0, 16.128], [11.148, 3.836, 22.94], [3.037, 9.317, 18.496], [9.739, 5.59, 22.448], [9.776, 7.341, 24.401], [4.492, 5.585, 22.448], [3.233, 9.092, 24.029], [4.489, 2.092, 22.454], [5.897, 3.833, 22.939], [8.925, 7.73, 20.5], [7.013, 5.583, 22.649], [1.365, 4.036, 19.085], [7.951, 5.646, 18.519], [2.25, 2.097, 19.136], [2.667, 9.925, 15.924], [10.77, 9.436, 15.928], [1.368, -0.358, 16.241], [1.058, 2.119, 16.786], [1.124, 0.738, 17.173], [10.922, 2.322, 15.35], [5.547, 9.155, 18.567], [2.371, 2.631, 16.298], [1.709, 2.847, 15.113], [5.176, 3.37, 14.903], [4.088, 5.527, 17.698], [7.082, 0.135, 16.186], [8.961, 1.36, 20.318], [9.118, 7.19, 17.17], [7.079, 3.26, 17.275], [5.662, 0.43, 16.367], [8.463, 0.646, 12.484], [5.163, 5.544, 18.733], [2.172, 3.515, 14.066], [6.549, 9.79, 19.306], [8.131, 4.193, 13.291], [4.593, 6.905, 15.614], [2.87, 5.265, 18.408], [10.758, 2.96, 17.618], [9.682, 2.251, 20.982], [4.12, 6.816, 16.939], [8.706, 5.908, 17.371], [4.781, 4.564, 15.395], [2.408, 3.494, 12.73], [4.839, 5.798, 14.832]]}, "run_times": ["melt and quench of 2 cells with the learned potential PET-MAD, 64 runs (174 atoms): 2,327 to 4,877 s each on 4 vCPUs (AMD EPYC, Intel Xeon).", "r²SCAN relaxation, 128 runs (174 atoms): 106 to 581 s each on 16 vCPUs (AMD EPYC, Intel Xeon).", "HSE06 single point, 4 runs (174 atoms): 406 to 969 s each on 16 vCPUs (AMD EPYC, Intel Xeon)."]}